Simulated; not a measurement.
{"formula": "LaPdSb", "space_group": "P6_3mc", "property": "electric field gradients and quadrupole couplings", "method": {"name": "r²SCAN+rVV10", "program": "our DFT code", "known_error": "In our tests on 74 crystals, 83 quadrupole couplings of various elements lay typically 10% from the measured ones, and within 25% four times in five, though small ones can be far off."}, "notes": ["The gradients are for atoms at rest. Vzz is the tensor's principal value of largest size. A coupling is the size of eQVzz/h, for the isotope's tabulated quadrupole moment Q (Stone, IAEA, INDC(NDS)-0833, 2021).", "Spin–orbit coupling is left out, which can move the gradients at and beside Sb. In our tests it moved some heavy elements' by next to nothing, and Bi's in Bi₂Se₃ by over half.", "The gradient at Pd is what is left of large parts that cancel. In our repeats of gradients over 0.3 × 10²¹ V/m² that passed our other checks, our DFT code's and VASP's sizes differed by over a quarter at 3 of 36 sites of Pd and 12 of 55 of Pt."], "caution": "Some of these results are doubtful; see the notes after them.", "structure": {"cell": {"a": 4.611, "c": 8.185}, "sites": [["La", "2a", 0, 0, 0], ["Pd", "2b", "1/3", "2/3", 0.2287], ["Sb", "2b", "1/3", "2/3", 0.7588]], "relaxed_in": "r²SCAN+rVV10", "starting_structure": "a calculated one from the Alexandria database"}, "values": {"sites": {"La": {"Vzz_1e21_V_per_m2": -0.33, "asymmetry": 0.0, "isotope": "139La", "quadrupole_coupling_size_MHz": 1.65, "highest_NQR_line_MHz": 0.353}, "Pd": {"Vzz_1e21_V_per_m2": 13.2, "asymmetry": 0.0, "isotope": "105Pd", "quadrupole_coupling_size_MHz": 211, "highest_NQR_line_MHz": 63.2}, "Sb": {"Vzz_1e21_V_per_m2": -7.62, "asymmetry": 0.0, "Vzz_axis": "along c", "isotope": "121Sb", "quadrupole_coupling_size_MHz": 100, "highest_NQR_line_MHz": 30.0}}}, "ground_state": {"method": "r²SCAN+rVV10", "program": "our DFT code", "energy_above_hull_meV_per_atom": 0, "magnetic_order": "none"}, "notes_on_the_results": {"notes": ["By Löwdin's projections, Sb's p orbital along the axis of Vzz holds 1.34 electrons, and the two across it 1.24 each on average. These counts move charge from anions to cations, so they compare only between sites with like neighbours, and to about 0.03 electron. In our tests an imbalance of under 0.2 electron followed the gradient poorly.", "At La and Pd, a coarser mesh of k-points may change the gradient by up to a quarter, or by 0.04 × 10²¹ V/m² where it is small."]}, "run_times": {"this_property": ["Our DFT code, r²SCAN+rVV10 single point with electric field gradients (6 atoms, 3,240 k-points): 17 s on 16 vCPUs (AMD EPYC).", "Our DFT code, r²SCAN+rVV10 single point with electric field gradients (6 atoms, 1,568 k-points): 30 s on 4 vCPUs (AMD EPYC).", "Our DFT code, r²SCAN+rVV10 single point (6 atoms, 726 k-points): 25 s on 4 vCPUs (AMD EPYC).", "Together these used 8.2 vCPU-minutes."]}}